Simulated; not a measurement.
{"title": "Ge dissolved in Mo₂C", "series": ["Ge in conducting carbides, between the sites", "Ge in conducting carbides, on a metal's site", "Ge in conducting carbides, on a non-metal's site", "Guests in Mo₂C, between the sites", "Guests in Mo₂C, on the C site", "Guests in Mo₂C, on the Mo site"], "method": "Plane-wave PAW DFT in our DFT code, in a neutral periodic cell of the ideal crystal, of fixed size, at 0 K, with no zero-point energy or spin–orbit coupling. The learned potentials PET-MAD-S 1.6 and PET-OMat-S 1.0 proposed starting structures, and give none of the values. r²SCAN relaxed them with quicker settings: a 2×2×2 k-mesh, a smearing of 0.2 eV, coarser grids, larger cores for a host's late metals, and plane waves that fade out around 390 eV. r²SCAN's energies are single points at those structures, on a 6×6×5 mesh (interpolated from a coarser one) with that cutoff at 450 eV and a search for lower electronic and magnetic states, and are extrapolated from a smearing of 0.1 eV to none. PBEsol, RPBE and optB86b-vdW gave single points on the coarse mesh, with spin only where r²SCAN has moments and with those structures stretched to each one's own lattice, and take r²SCAN's correction for the mesh.", "definitions": "A solution energy is that of putting one guest atom in the crystal, and is positive where that costs energy. The guest comes from diamond-cubic Ge. A removed host atom goes to a reservoir at either of two limits. Each is where the host meets that pure element (body-centred cubic Mo; diamond) or, if that comes first, where the other element's vacancies cost nothing. Each method has its own limits, which are named as in r²SCAN. These are outer bounds, which ignore antisites, the host's other compounds and any that the guest would form. A relaxation volume is by how much the defect would swell the crystal at a fixed shape (which the bulk modulus also assumes), from the cell's pressure. The strain energy is roughly what that swelling would take off the solution energy, and hasn't been taken off. A route's highest saddle includes the making of any vacancy, and so is its activation energy in equilibrium, along its easiest direction. Routes and sites that aren't listed aren't compared, and may be lower.", "known_errors": "These solution energies haven't been checked against measurements. Interstitials' barriers in compounds haven't been checked against measurements. In compounds, activation energies were on average 51% off the measured ones, and 9 of 10 were too high. That misses our mark for the values. In tests, a final mesh 1.6 times as dense moved 9 solution energies by 0.03 eV on average (0.9% of their size, and 0.06 eV at most). Cells of twice the size moved 15 solution energies by 0.05 eV on average (1.4% of their size, and 0.19 eV at most). VASP in our DFT code's place moved 9 solution energies by 0.01 eV on average (0.3% of their size, and 0.03 eV at most).", "doubts": ["Some of these results are doubtful; see the notes after them."], "host": {"name": "Mo₂C", "structure": "anti-α-PbO₂ type", "space_group": "Pbcn (60)", "r²SCAN lattice constants, Å": [4.725, 6.052, 5.209], "r²SCAN bulk modulus, GPa": 308, "supercell": "144 sites, at least 12.05 Å from their images", "formation energy, eV per atom": {"r²SCAN": -0.17, "PBEsol": -0.2, "RPBE": -0.18, "optB86b-vdW": -0.19}, "r²SCAN mean Bader charges, e": {"Mo": 0.8, "C": -1.61}, "r²SCAN chemical potentials, in eV from the pure elements'": {"Mo-rich": {"Mo": 0.0, "C": -0.51}, "C-rich": {"Mo": -0.25, "C": 0.0}}}, "sites": {"on the Mo site": {"solution energy, eV": {"against pure Mo": {"r²SCAN": 2.97, "PBEsol": 2.75, "RPBE": 2.83, "optB86b-vdW": 2.81}, "Mo-rich": {"r²SCAN": 2.97, "PBEsol": 2.75, "RPBE": 2.83, "optB86b-vdW": 2.81}, "C-rich": {"r²SCAN": 2.71, "PBEsol": 2.45, "RPBE": 2.55, "optB86b-vdW": 2.53}}, "agreement": "r²SCAN, PBEsol, RPBE and optB86b-vdW put its value against pure Mo from 2.75 to 2.97 eV, a spread of 7% of r²SCAN's value.", "in r²SCAN": {"guest's nearest atoms' distances, Å": {"C": [2.19, 2.2, 2.21], "Mo": [2.67, 2.81]}, "guest's Bader charge, e": 0.45, "guest's Bader volume, Å³": 13.6, "guest's moment, μB": 0.0, "relaxation volume, Å³": 0.0, "those distances in the perfect crystal, Å": {"C": [2.1, 2.1, 2.13]}, "guest's distance from the site, Å": 0.16, "largest move of a host atom, Å": 0.11, "strain energy of the fixed cell, eV": 0.0, "atoms around the guest (x y z from it, Å)": "C -1.37 1.46 -0.88; C -1.35 -0.05 1.74; C 1.07 -1.69 -0.95; Mo 2.12 1.39 0.81; Mo 2.16 -0.07 -1.80; Mo 2.22 -1.63 0.80; Mo -0.17 1.40 2.61; Mo -0.17 1.43 -2.61; Mo -0.21 3.00 0.00; Mo -2.46 -1.58 0.83; Mo -2.55 1.45 0.86; Mo -2.54 -0.02 -1.75; Mo -0.16 -1.64 -2.63; Mo -0.17 -3.10 -0.02; Mo -0.20 -1.63 2.63"}}, "on the C site": {"solution energy, eV": {"against pure C": {"r²SCAN": 4.29, "PBEsol": 4.34, "RPBE": 4.28, "optB86b-vdW": 4.28}, "Mo-rich": {"r²SCAN": 3.79, "PBEsol": 3.74, "RPBE": 3.74, "optB86b-vdW": 3.72}, "C-rich": {"r²SCAN": 4.29, "PBEsol": 4.34, "RPBE": 4.28, "optB86b-vdW": 4.28}}, "agreement": "r²SCAN, PBEsol, RPBE and optB86b-vdW put its value against pure C from 4.28 to 4.34 eV, a spread of 1% of r²SCAN's value.", "in r²SCAN": {"guest's nearest atoms' distances, Å": {"Mo": [2.35, 2.35, 2.37, 2.37, 2.37, 2.37], "C": [3.05, 3.05]}, "guest's Bader charge, e": -0.76, "guest's Bader volume, Å³": 14.9, "guest's moment, μB": 0.0, "relaxation volume, Å³": 14.7, "those distances in the perfect crystal, Å": {"Mo": [2.1, 2.1, 2.1, 2.1, 2.13, 2.13]}, "guest's distance from the site, Å": 0.04, "largest move of a host atom, Å": 0.3, "strain energy of the fixed cell, eV": 0.12, "atoms around the guest (x y z from it, Å)": "Mo -1.38 1.56 1.09; Mo 1.39 1.55 -1.09; Mo -1.34 0.05 -1.95; Mo 1.35 0.05 1.95; Mo -1.18 -1.78 1.02; Mo 1.19 -1.78 -1.01; C 0.02 1.48 -2.67; C -0.01 1.48 2.67"}}, "added, as an interstitial": {"solution energy, eV": {"r²SCAN": 4.9, "PBEsol": 4.74, "RPBE": 4.88, "optB86b-vdW": 4.71}, "agreement": "r²SCAN, PBEsol, RPBE and optB86b-vdW put it from 4.71 to 4.90 eV, a spread of 4% of r²SCAN's value.", "in r²SCAN": {"form": "The guest lies off the sites, 2.07 Å from the nearest.", "guest's nearest atoms' distances, Å": {"Mo": [2.36, 2.37, 2.37, 2.38, 2.41, 2.42], "C": [2.37, 2.43, 3.01, 3.05, 3.06]}, "guest's Bader charge, e": -0.25, "guest's Bader volume, Å³": 12.8, "guest's moment, μB": 0.0, "relaxation volume, Å³": 16.2, "atoms around the guest (x y z from it, Å)": "Mo -1.31 -0.07 -1.96; Mo 1.36 -0.07 1.93; Mo -1.31 1.77 0.89; C -2.37 0.03 -0.01; Mo 1.34 1.75 -0.90; Mo -1.34 -1.73 1.02; Mo 1.38 -1.71 -1.01; C 2.43 0.03 -0.01; C 0.02 -3.01 -0.01; C -0.01 -1.53 2.64; C 0.05 -1.53 -2.65; C 0.03 3.15 -0.01", "strain energy of the fixed cell, eV": 0.14}}}, "compared": {"Mo-rich": {"lowest of these sites": {"r²SCAN": "Mo site", "PBEsol": "Mo site", "RPBE": "Mo site", "optB86b-vdW": "Mo site"}, "each route's highest saddle over the guest on its lowest site, eV": {"as an interstitial": {"r²SCAN": 3.06, "PBEsol": 3.1, "RPBE": 3.09, "optB86b-vdW": 2.94}, "by Mo vacancies": {"r²SCAN": 4.35, "PBEsol": 4.87, "RPBE": 4.31, "optB86b-vdW": 4.62}}, "lowest of these routes": {"r²SCAN": "as an interstitial", "PBEsol": "as an interstitial", "RPBE": "as an interstitial", "optB86b-vdW": "as an interstitial"}}, "C-rich": {"lowest of these sites": {"r²SCAN": "Mo site", "PBEsol": "Mo site", "RPBE": "Mo site", "optB86b-vdW": "Mo site"}, "each route's highest saddle over the guest on its lowest site, eV": {"as an interstitial": {"r²SCAN": 3.31, "PBEsol": 3.4, "RPBE": 3.36, "optB86b-vdW": 3.22}, "by Mo vacancies": {"r²SCAN": 4.1, "PBEsol": 4.57, "RPBE": 4.04, "optB86b-vdW": 4.34}}, "lowest of these routes": {"r²SCAN": "as an interstitial", "PBEsol": "as an interstitial", "RPBE": "as an interstitial", "optB86b-vdW": "as an interstitial"}}}, "notes_on_the_results": {"doubts": ["The route by Mo vacancies has doubts, which its own record lists."]}, "run_times": ["r²SCAN relaxation of the perfect supercell, in our DFT code (144 atoms): 133 s on 16 vCPUs (AMD EPYC).", "r²SCAN single points at the full cutoff, on the fine mesh with a search for lower electronic states, and on the coarse mesh, in our DFT code (144 atoms): 696 s on 32 vCPUs (AMD EPYC).", "single points in PBEsol, RPBE, optB86b-vdW, in our DFT code (144 atoms): 395 s on 8 vCPUs (AMD EPYC).", "relaxations of a reference crystal or molecule in each functional, in our DFT code, 8 runs (1 to 12 atoms): 5 to 66 s each on 8 vCPUs (AMD EPYC, Intel Xeon).", "a search for single sites' forms with the learned potential PET-OMat-S 1.0, which only proposes structures, 2 runs (144 atoms): 94 to 107 s each on 4 vCPUs (AMD EPYC, Intel Xeon).", "r²SCAN relaxations of one site, in our DFT code, 2 runs (144 atoms): 160 to 200 s each on 8 vCPUs (AMD EPYC 9755).", "r²SCAN single points at the full cutoff, on the fine mesh with a search for lower electronic states, and on the coarse mesh, in our DFT code, 6 runs (144 to 145 atoms): 41 to 55 s each on one H100.", "single points in PBEsol, RPBE, optB86b-vdW, in our DFT code, 3 runs (144 to 145 atoms): 13 to 31 s each on one H100.", "a search for forms and paths with the learned potential PET-OMat-S 1.0, which only proposes structures (145 atoms): 1,057 s on 8 vCPUs (AMD EPYC).", "a stretch of the search for the lowest path, which is many r²SCAN relaxations and elastic bands, in our DFT code (145 atoms): 311 s on one H100."]}